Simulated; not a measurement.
{"formula": "YAgIn", "space_group": "Pnma", "property": "orbital make-up of the electronic states", "method": {"name": "r²SCAN, with Löwdin's projections of the states", "program": "our DFT code", "known_error": "In our tests on 61 crystals, our DFT code and VASP agreed within 0.05 eV on a centre and 1 point on a share nine times in ten, but another choice of orbitals often changes a share by 10 to 60% of itself, and typically moves a centre by 0.1 eV, or by 0.3 for an early metal's d and 0.7 for a metal's p."}, "notes": ["Our DFT code projects the states on free atoms' orbitals, made orthogonal by Löwdin's method, and our own script averages over energy, so counts and shares are approximate.", "A shell's centre is the mean energy of the middle 80% of its filled states, over all its element's atoms, and its marks are the means around their 10% and 90% points. Its count includes its share of the bonds, so a formally empty shell has one too.", "Energies are from the Fermi level, and states are counted down to −12 eV, or −17 for Y 4d, In 5s and In 5p. A shell may have gaps between its marks, so its centre is a mean and needn't be a level. Weight in a distant band can pull a mark far out, and the centre too.", "Densities of states are of both spins, and are converged to about 5%, except beside narrow peaks and in dips. Those at the Fermi level are averaged over about 0.1 eV, so beside a steep edge they take in its tail.", "The rest of the states lies in shells that aren't named, such as most elements' outer s, or in no orbital, as between the atoms. Most metals' empty p shells aren't projected on, so their neighbours' counts and shares take in part of that weight.", "The d shell of Y is wide enough to take in part of the neighbours' states, so its weight in the filled states and at the Fermi level can be too high.", "These states are calculated without spin–orbit coupling, which would split In 5p."], "values": {"filled_shells": {"Y 4d": {"electrons_per_atom": 2.0, "centre_eV": -2.01, "lower_mark_eV": -5.9, "upper_mark_eV": -0.3}, "Ag 4d": {"electrons_per_atom": 9.7, "centre_eV": -5.17, "lower_mark_eV": -5.7, "upper_mark_eV": -4.5}, "In 5s": {"electrons_per_atom": 1.2, "centre_eV": -5.9, "lower_mark_eV": -7.4, "upper_mark_eV": -2.3}, "In 5p": {"electrons_per_atom": 2.7, "centre_eV": -2.05, "lower_mark_eV": -5.3, "upper_mark_eV": -0.4}}, "states_at_the_fermi_level_per_eV_per_atom": 0.45, "mean_states_per_eV_per_atom_in_ranges_from_the_fermi_level": {"−1.5 to 0 eV": 0.61, "−0.3 to 0 eV": 0.55, "0 to 0.3 eV": 0.48, "0 to 1.5 eV": 0.52}, "shares_at_the_fermi_level_percent": {"Y 4d": 53, "In 5p": 35, "Ag 4d": 5, "In 5s": 1, "the rest": 6}, "states_at_the_fermi_level_per_eV_per_atom_of_its_element": {"Y 4d": 0.71, "Ag 4d": 0.064, "In 5s": 0.017, "In 5p": 0.46}}, "structure": {"cell": {"a": 7.284, "b": 4.75, "c": 8.17}, "sites": [["Y", "4c", 0.0053, 0.25, 0.2194], ["Ag", "4c", 0.2899, 0.25, 0.9164], ["In", "4c", 0.2073, 0.25, 0.5858]], "relaxed_in": "r²SCAN", "starting_structure": "a calculated one from the Alexandria database"}, "ground_state": {"method": "r²SCAN", "program": "our DFT code", "energy_above_hull_meV_per_atom": 14, "magnetic_order": "none"}, "notes_on_the_results": {"notes": ["Within 1.5 eV of the Fermi level the density of states, per eV and atom and averaged over about 0.1 eV, is highest (0.85) at +0.50 eV. It stays above half of that from −1.43 to +1.03 eV. Within 1.5 eV of the Fermi level it is lowest (0.37) at +1.30 eV.", "The remaining notes are on the crystal's structure and ground state.", "The crystal lies 14 meV per atom above another structure of this formula, one built by analogy with a form of YAuIn, in space group P-62m."]}, "run_times": {"this_property": ["Our DFT code, r²SCAN single point with density of states (12 atoms, 200 k-points, 1,008-point k-mesh for the density of states): 59 s on 16 vCPUs (Intel Xeon)."]}}